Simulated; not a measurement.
{"subject": "Segregation of B as an interstitial to the coincidence interface of Al-terminated θ-CuAl2(001) with O-terminated α-quartz SiO2(0001)", "series": ["Guests as interstitials at the coincidence interface of Al-terminated θ-CuAl2(001) with O-terminated α-quartz SiO2(0001), in which the guest changes", "B as an interstitial at the interfaces of CuAl2 (θ phase), in which the other material or the faces that meet changes"], "method": "Plane-wave PAW r²SCAN, at a cutoff of 540 eV, with no spin–orbit coupling, zero-point energy or entropy. The periodic cell has 175 sites and one guest for every 1.08 nm² of the interface, 8.5 Å from its images. Its size is fixed, and its second interface, whose atoms are held, is 12.2 Å away across the CuAl2. The learned potential PET-MAD proposed forms at the interface from 66 starts. r²SCAN relaxed 7 of those forms, mostly the likeliest to be lowest. The perfect crystal, in a cell of 96 sites, was searched likewise. One of the forms at the interface came instead from our search for this guest's hops. Throughout, the perfect crystal included, the guest is an added atom. It may prefer another sort of site, which isn't compared here. A guest beside a vacancy wasn't tried, and a large one may lie lower there. Nor was it tried on the sites of the SiO2 or inside that, where it may lie lower. Relaxations ran to 0.015 eV/Å, looser than the program's default, on 4 k-points with a Gaussian smearing of 0.25 eV. Each energy is a single point on 22 k-points, at a smearing of 0.15 eV, with a search for lower electronic states, extrapolated to no smearing. In those the program solves a few k-points and interpolates to the rest, which isn't its default, and the search's trials take a coarser mesh. The other cells' meshes are about as dense. The other methods are such single points on r²SCAN's lowest structures, scaled to their own volume of CuAl2: PBEsol (510 eV, lengths × 1.0011) and RPBE (510 eV, lengths × 1.0199). Neighbours are an element's atoms up to 1.25 times as far as its nearest. A Bader charge is left out where the program warned that the basins are ill-defined. A segregation energy is a form's energy less that of the guest's lowest form in the perfect crystal, so a negative one means that the interface binds it. Whether the guest would dissolve or precipitate isn't tested.", "known_errors": "In our tests on 6 cases at interfaces, twice the area moved the lowest segregation energy by 0.04 eV on average (8% of the mean size, and at most 0.11 eV), and the change in the work of separation by 0.07 eV on average (8% of the mean size, and at most 0.18 eV). Harder searches on other potentials found a form over 0.05 eV lower, in the bulk or at the interface, in none of 20 random cases, and on the faces in 4 of 20. None of those tests had a compound wire or SiO2. An added guest in a conducting compound has many forms. ", "lab_check": "Too few measurements could be compared to pass or fail our segregation energies at interfaces. Against the only one, a loosely measured enthalpy at Al's interface with Al₂O₃, r²SCAN bound the guest too weakly, by 57% of the measured size.", "clean_interface": {"method": "r²SCAN", "surface_cells_of_wire_and_partner": [3, 5], "angle_between_their_shortest_lattice_vectors_deg": 15.0, "wire_strain_percent": 0, "partner_principal_strains_percent": [3.5, -0.4], "wire_thickness_A": 12.2, "partner_thickness_A": 10.4, "wire_atoms_in_a_full_layer": 18, "wire_atoms_added_at_the_interface": 0, "wires_outer_layers": [{"atoms": 18, "spacing_from_the_partners_first_layer_A": 1.9}], "pairs_across_the_interface": {"Al-O": {"shortest_A": 1.76, "within_2.24_A": {"pairs_per_nm2": 16.7, "mean_A": 1.89}}, "Al-Si": {"shortest_A": 2.87}, "Cu-O": {"shortest_A": 3.07}, "Cu-Si": {"shortest_A": 4.09}}, "work_of_separation_J_m2": 5.77, "work_of_adhesion_against_a_perfect_face_J_m2": 5.77, "work_of_parting_one_layer_within_the_wire_J_m2": 2.42, "bonds_that_the_partners_bare_face_formed_A": {"O-O": [1.45, 1.6, 1.61, 1.61]}, "partner": "Every layer of it has distorted, by 0.38 to 1.07 Å.", "found_by": "learned potentials' searches over translations and the number of the wire's formula units, with the lowest forms relaxed in r²SCAN. The orientation and termination were chosen, and the interface was kept sharp."}, "in_the_perfect_crystal": [{"form": "interstitial", "r²SCAN": {"nearest_site_of_the_clean_cell_A": 1.43, "guest_to_neighbours_A": {"Al": [2.01, 2.11, 2.11, 2.31, 2.38], "Cu": [2.34, 2.34]}, "guest_Voronoi_volume_A3": 10.2, "largest_move_of_the_host_A": 0.59, "guest_Bader_charge_e": -2.77}}, {"form": "interstitial", "r²SCAN": {"nearest_site_of_the_clean_cell_A": 1.49, "guest_to_neighbours_A": {"Al": [2.07, 2.12, 2.12, 2.43, 2.44], "Cu": [2.44, 2.44, 2.44, 2.45]}, "guest_Voronoi_volume_A3": 9.8, "largest_move_of_the_host_A": 0.58, "guest_Bader_charge_e": -2.59, "above_the_lowest_eV": 0.23}}], "at_the_interface": [{"form": "interstitial, 2.0 Å from the plane", "such_places_per_nm2": 0.93, "r²SCAN": {"nearest_site_of_the_clean_cell_A": 1.93, "guest_to_neighbours_A": {"Al": [2.1, 2.18, 2.2, 2.28, 2.3], "Cu": [2.25, 2.3]}, "guest_Voronoi_volume_A3": 10.6, "largest_move_of_the_host_A": 0.76}}, {"form": "interstitial, 1.9 Å from the plane", "such_places_per_nm2": 0.93, "r²SCAN": {"nearest_site_of_the_clean_cell_A": 1.39, "guest_to_neighbours_A": {"Al": [2.07, 2.07, 2.2, 2.25, 2.26], "Cu": [2.12]}, "guest_Voronoi_volume_A3": 11.4, "largest_move_of_the_host_A": 0.95, "guest_Bader_charge_e": -3.1, "segregation_energy_eV": -0.61}}, {"form": "interstitial, 2.1 Å from the plane", "such_places_per_nm2": 0.93, "r²SCAN": {"nearest_site_of_the_clean_cell_A": 1.87, "guest_to_neighbours_A": {"Al": [2.11, 2.17, 2.17, 2.34, 2.37], "Cu": [2.25, 2.26]}, "guest_Voronoi_volume_A3": 11.3, "largest_move_of_the_host_A": 0.5, "segregation_energy_eV": -0.24}}, {"form": "interstitial, 1.1 Å from the plane", "such_places_per_nm2": 0.93, "r²SCAN": {"nearest_site_of_the_clean_cell_A": 1.63, "guest_to_neighbours_A": {"Cu": [1.99], "Al": [2.02, 2.13, 2.13, 2.25]}, "guest_Voronoi_volume_A3": 12.0, "largest_move_of_the_host_A": 0.59, "guest_Bader_charge_e": -2.57, "segregation_energy_eV": -0.16}}, {"form": "interstitial, 2.2 Å from the plane", "such_places_per_nm2": 0.93, "r²SCAN": {"nearest_site_of_the_clean_cell_A": 2.0, "guest_to_neighbours_A": {"Cu": [2.15, 2.21], "Al": [2.19, 2.24, 2.24, 2.24, 2.28], "O": [2.93]}, "guest_Voronoi_volume_A3": 10.7, "largest_move_of_the_host_A": 0.58, "segregation_energy_eV": -0.1}}, {"form": "interstitial, 1.7 Å from the plane", "such_places_per_nm2": 0.93, "r²SCAN": {"nearest_site_of_the_clean_cell_A": 1.81, "guest_to_neighbours_A": {"Al": [2.14, 2.14, 2.19, 2.41], "Cu": [2.21, 2.45]}, "guest_Voronoi_volume_A3": 12.5, "largest_move_of_the_host_A": 0.58, "segregation_energy_eV": -0.03}}], "cohesion": {"method": "The cell is parted between its two materials by 13 Å of vacuum, with a dipole correction, and relaxed. The change in the work of separation is the guest's energy on the faces less that in its lowest form at the interface (Rice and Wang's measure), so a positive one strengthens it and a negative one embrittles it. This is ideal brittle parting, with no plasticity, and it matters only as far as the guest gathers there. r²SCAN relaxed 6 of the potential's forms on the faces. The two materials stay joined at the cell's second interface.", "lab_check": "This sort missed its lab check, of the sign of a guest's effect on adhesion. With the guest in the lowest form that counted on either face, r²SCAN (in some cases r²SCAN+rVV10) had the right sign in 12 of 13 cases where it lowers a measured adhesion, and in 6 of 11 where it raises one (3 of 11 before we found values on oxides' faces unsound, and stopped counting them). With the guest kept on the wire's face those were 9 of 13 and 9 of 11. Most of the measurements are loose, and a bare face can be far more reactive than a real one.", "doubts": ["The bare oxygen-rich face is far more reactive than a real one, and the lowest way of pairing its oxygens wasn't searched for.", "Some of these results are doubtful; see the notes after them."], "with_the_guest_on_the_face_of_the_wire": {"form": "added, 0.8 Å beyond the outermost plane of the face of CuAl2", "r²SCAN": {"guest_to_neighbours_A": {"Cu": [2.1], "Al": [2.15, 2.15, 2.15, 2.16]}, "largest_move_of_the_host_A": 0.41, "guest_Bader_charge_e": -2.58, "change_in_work_function_eV": 0.22, "segregation_energy_eV": -0.12}}, "with_the_guest_on_the_face_of_the_other_material": "No value is given. That parting may be the easier one.", "notes_on_the_results": {"doubts": ["In r²SCAN, PBEsol and RPBE, on the faces, the cell without the guest is magnetic, and the guest can change its moments.", "The clean CuAl2 parts more easily within itself, so this isn't where the joint would break, and its own atoms may also gain by staying on the other face.", "So its faces are metastable, and the value of a guest that disturbs them is unsure by up to about 2.6 eV."]}}, "structure": {"about": "The lowest form at the interface, relaxed in r²SCAN, in Å, from the guest outwards. The interface is normal to z.", "cell": [[6.001, 6.001, 0.0], [-12.001, 6.001, 0.0], [0.117, 0.661, 22.618]], "atoms": "B 0.00 0.00 0.00; Al 0.85 0.90 1.69; Al -1.69 -0.73 1.16; Al -1.64 0.16 -1.46; Cu -0.46 2.20 -0.09; Al 0.32 -1.85 -1.29; Cu 2.16 -0.76 0.17; Al 1.38 1.14 -1.45; O -0.07 0.85 3.17; Cu -0.62 2.17 -2.62; Cu 2.34 -0.90 -2.52; O -2.53 0.32 2.50; Al -0.88 -2.97 1.77; Al 1.59 -3.26 0.72; Cu -3.60 -0.94 -0.32; Al 0.29 0.06 -3.75; O 1.74 2.47 2.38; O 0.79 -3.00 2.42; Si -1.54 0.80 3.73; Al 1.15 3.80 1.25; Al -2.62 -3.00 -1.35; Al 3.99 0.45 1.29; Cu -0.49 -4.21 -0.22; Al -2.72 2.95 -1.63; Al -4.08 0.52 1.56; Al 0.40 4.16 -1.48; Al -1.78 4.02 0.81; Al -1.55 -1.86 -3.83; Al 4.30 0.08 -1.46; Al 3.40 -2.76 -1.28; Cu -3.58 -0.89 -2.69; Cu -0.63 -3.89 -2.61; O 1.41 -1.43 4.40; Al -2.66 1.17 -3.92; Al 4.00 -2.53 1.60; Al 1.39 -2.92 -3.81; Al -4.69 1.04 -1.39; Si 1.78 -2.85 3.72; Si 2.86 2.18 3.56; Al 1.42 3.10 -3.84; O -1.55 -0.30 4.90; Al 3.31 1.19 -3.80; O 4.17 1.75 2.66; O 2.56 0.92 4.49; O -2.13 2.21 4.31; Al 1.57 -4.80 -1.62; Al -4.40 2.90 0.64; O 4.70 -0.95 2.29; O 3.27 -2.94 3.18; Cu -0.67 2.16 -5.07; Cu 2.39 -0.91 -4.95; Si 2.06 -0.33 5.38; O -5.17 -0.71 2.48; O -2.88 -2.51 4.41; Al -1.56 4.22 -3.87; O -1.72 5.38 2.10; Al 4.38 -1.87 -3.75; Cu -3.56 4.96 -0.41; Al 1.34 1.10 -5.98; Si -2.52 -1.40 5.54; Cu -3.59 -0.84 -5.08; O -0.76 4.43 4.43; Al 0.27 -1.72 -6.10; O 1.40 -4.00 4.78; Al 3.58 -5.21 0.93; Si -1.49 3.29 5.34; Cu -0.66 -3.86 -5.13; O 0.99 0.22 6.42; Al -1.63 0.20 -6.35; Al -4.60 3.00 -3.76; Al 6.26 -1.81 -1.42; O -0.40 2.51 6.23; Cu -3.64 5.09 -2.72; Al -5.63 0.11 -3.87; Si 5.92 -0.96 3.42; Al 3.33 -4.83 -3.85; Cu -6.68 2.19 -0.09; Al 6.99 0.14 0.93; O 3.27 -1.04 6.18; O -3.87 -0.66 5.96; O 5.59 0.02 4.66; O -1.78 -2.11 6.77; Al -2.72 -2.91 -6.17; Si 0.21 1.38 7.22; Al 6.30 0.05 -3.81; Si -6.59 -0.47 3.29; Cu -6.66 2.10 -2.57; Al 4.49 -0.05 -5.95; Al -2.72 3.14 -6.22; O 7.15 -0.40 2.60; Al 3.36 -2.89 -6.24; O 6.10 -2.48 3.95; Al -7.54 0.02 -1.50; O -5.01 1.75 5.69; Cu 2.36 -0.86 -7.40; O -6.71 1.02 3.88; O -2.61 3.98 6.27; Al 1.41 -4.85 -6.04; Cu -0.57 2.47 -7.53; Cu -3.60 5.13 -5.09; Al -4.72 1.08 -6.47; O -0.95 0.59 8.02; Si -4.52 0.61 6.72; O 4.51 -3.38 5.90; Si -6.31 2.25 4.86; Si 3.85 -2.34 6.95; Si -1.02 -3.24 7.63; Cu -3.64 -0.97 -7.58; Al -5.68 -1.74 -6.07; O -3.45 1.34 7.68; O 1.25 2.19 8.14; Cu -6.66 2.09 -5.01; Si 6.56 0.92 5.60; O 2.68 -3.13 7.74; Al 1.75 1.45 -8.50; O 5.59 1.63 6.66; O 0.19 -2.56 8.47; Al 6.49 -2.01 -5.99; Al -2.70 1.59 -8.51; Si -2.28 1.12 8.78; Al 1.62 -3.63 -8.32; Al 0.73 -1.05 -9.13; Cu -2.24 -3.31 -8.51; Si -3.41 5.05 7.19; O -5.79 -0.05 7.47; Al -1.89 -0.92 -9.28; O 4.99 -1.81 7.96; Cu -0.49 1.07 -9.51; Si 1.71 -2.79 9.01; O 3.88 2.07 8.58; Al 5.33 -1.33 -8.09; Cu 5.63 1.10 -7.94; Cu -2.32 4.38 -8.46; Si 2.41 2.22 9.26; O 7.64 -0.05 6.28; Al -7.71 0.17 -6.23; Cu -4.51 3.23 -8.24; Cu 3.52 -2.47 -8.96; O -1.78 2.47 9.46; Cu 5.30 -3.83 -7.57; O 2.40 -1.47 9.64; Cu -6.25 -0.46 -8.08; O -2.90 0.10 9.84; O -4.39 4.31 8.26; Al 0.19 3.66 -9.67; Cu -0.26 -3.23 -9.91; O 2.13 1.04 10.30; Al 4.13 0.40 -9.86; Al -4.65 0.23 -9.69; O -0.76 4.87 9.67; O 2.34 3.61 10.05; Si 6.18 -1.37 8.93; O 0.92 -1.55 -10.84; O 1.65 -3.95 10.13; Si -6.89 0.07 8.63; O -2.11 -1.92 -10.75; Si 2.31 -0.45 10.90; O 6.05 0.16 9.39; Si -1.53 3.69 10.49; Al 3.94 -5.07 -9.24; O -0.62 2.68 -10.93; O 3.51 -1.06 -10.77; Si -3.24 -1.09 10.88; O -6.55 1.48 9.36; O -8.36 0.01 7.96; Al 7.57 -0.36 -9.06; O -4.65 -1.32 -10.79; O -2.97 4.15 10.99; Al -4.55 3.35 -10.76; O -5.07 1.42 -11.01; O 6.07 -2.19 10.37; O 5.23 1.10 -11.15; Si 6.55 0.99 10.70; O 4.29 -4.63 -10.92; Si -6.35 2.24 10.76; O 7.10 -0.73 -10.85"}, "run_times": ["relaxations with the learned potential PET-MAD, which propose the guest's sites, 4 runs (96 to 175 atoms): 154 to 1,246 s each on 16 vCPUs (AMD EPYC, Intel Xeon).", "r²SCAN relaxation, 23 runs (96 to 176 atoms): 90 to 2,244 s each on 8 vCPUs (AMD EPYC, AMD EPYC 9755, Intel Xeon).", "r²SCAN single point, with a search for lower electronic states, in the DFT code, 3 runs (96 to 97 atoms): 303 to 811 s each on 8 vCPUs (AMD EPYC, Intel Xeon).", "PBEsol stresses of the perfect crystal, for its lattice, in the DFT code (6 atoms): 51 s on 16 vCPUs (AMD EPYC).", "PBEsol single point, with a search for lower electronic states, in the DFT code, 2 runs (96 to 97 atoms): 140 to 373 s each on 8 vCPUs (AMD EPYC, Intel Xeon).", "RPBE stresses of the perfect crystal, for its lattice, in the DFT code (6 atoms): 49 s on 16 vCPUs (AMD EPYC).", "RPBE single point, with a search for lower electronic states, in the DFT code, 2 runs (96 to 97 atoms): 136 to 215 s each on 8 vCPUs (AMD EPYC, Intel Xeon).", "r²SCAN single point, with a search for lower electronic states, in the DFT code, 6 runs (175 to 176 atoms): 37 to 115 s each on one H100.", "r²SCAN single point, with a search for lower electronic states, in the DFT code, 5 runs (176 atoms): 567 to 1,141 s each on 16 vCPUs (AMD EPYC, AMD EPYC 9755, Intel Xeon).", "PBEsol single point, with a search for lower electronic states, in the DFT code, 3 runs (176 atoms): 24 to 76 s each on one H100.", "PBEsol single point, with a search for lower electronic states, in the DFT code, 2 runs (175 atoms): 20 to 58 s each on one H200.", "RPBE single point, with a search for lower electronic states, in the DFT code, 4 runs (175 to 176 atoms): 28 to 78 s each on one H100.", "r²SCAN relaxation (175 atoms): 36 s on one H200.", "r²SCAN relaxation, 4 runs (175 to 176 atoms): 759 to 1,532 s each on 16 vCPUs (AMD EPYC, Intel Xeon).", "r²SCAN relaxation, 8 runs (175 to 176 atoms): 32 to 50 s each on one H100.", "RPBE single point, with a search for lower electronic states, in the DFT code (175 atoms): 57 s on one H200."]}